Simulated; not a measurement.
{"conductor": "CoSi2 (fluorite)", "space_group": "Fm-3m (225)", "shape": "a free-standing (100) film with both faces ending in Si", "atoms_in_the_bare_cut's_repeat": "Co2Si6", "cover_on_the_upper_face": "Cl", "nominal_thickness_nm_at_r²SCAN's_lattice": 0.71, "series": ["The (100) films of CoSi2 (fluorite) with both faces ending in Si, with Cl on the upper face", "Covers on the 0.71 nm (100) film of CoSi2 (fluorite) with both faces ending in Si"], "about": "The ballistic conductance counts the channels that are open along the current, with the atoms at rest. It's the most that this perfect periodic structure could pass, with ideal contacts, and isn't a resistivity: a real line conducts far less once it's longer than a mean free path, and roughness can scatter its surface's states most.", "method": "Plane-wave PAW DFT in VASP, in r²SCAN, PBEsol and RPBE, at 450 eV, with the datasets Si, Cl and Co, about 13 Å of vacuum and no dipole correction. The structure is r²SCAN's, and in PBEsol and RPBE it's scaled evenly to that method's own bulk volume, without being relaxed again. The self-consistent run, which gives the work function, has a Gaussian smearing of 0.06 eV, and k-points that span 60 Å or more. In its fixed potential we took the bands and their slopes at 435 k-points in r²SCAN, on a mesh that is 2 times as fine near the Fermi level. Our own script then continued each level linearly across its cell of that mesh, found the chemical potential at 300 K, and averaged the number of open channels over the electrons' energies. The bulk's values are calculated likewise, along the same direction. The nominal thickness is that of a layer that holds the conductor's atoms at the bulk's mean volume for an atom. The adsorption energy is over the bare film and half of a molecule of Cl2, at 0 K and with no zero-point energy, so a negative one binds. 1 fΩ m² is 10⁻¹⁵ Ω m², and one quantum is 77.5 µS.", "structure_found_by": "It's a flat cut through the crystal. It keeps r²SCAN's bulk lattice along its plane, in the shortest repeat. PBEsol relaxed all its atoms, both as cut and from a shaken start with no symmetry. The shaken one ended no lower, to within 5 meV, so r²SCAN then relaxed the other. Longer repeats and other packings weren't searched, so it needn't be the lowest form, and a real film might reconstruct or break up. One Cl atom in each repeat was then set on the upper face at 6 places in turn, and the whole film was shaken and relaxed in PBEsol. Those ended up to 0.00 eV apart, and r²SCAN relaxed the lowest, in any symmetry that it nearly had and that cost it no energy. Other coverages, other orders and starts beneath the face weren't tried. The cover has one atom in each repeat of the bare film, or 7.1 per nm². It's perfectly ordered, so it changes the bands but scatters nothing. Its atoms lie 3.8 Å apart, in rows that are 3.8 Å apart and run at 0° to [011] and 45° to [001]. r²SCAN's relaxation has 0.1 eV of smearing, and k-points that span 40 Å or more. With those it also tried a start with parallel moments and one with mixed signs. No moment of 0.1 μB stayed that lowers the cell by 3 meV, so the final runs start with no spin.", "tests": "Our sums gave free electrons' exact conductance within 1% in one, two and three dimensions, but they can miscount at a node or a small gap, usually upwards, unless the mesh there is very fine. Several metals' bulk conductances are within about 1% of those that a second code, our DFT code, gave by another method, and CoSi's and CuAl2's within 3%. A finer mesh moved most tested bulks' by at most about 1%. In seven films, of Cu, Ru, Mo, NiAl, MoP, CoSi and NbAs, a cutoff of 600 eV, 5 Å more vacuum, denser k-points or a finer mesh for the bands moved r²SCAN's conductance by at most 1.1%, its excess energy by 0.4% and its work function by 0.03 eV (0.7%). ", "lab_check": "The conductance hasn't been checked against measurements. The work functions missed our check, on 24 clean faces of ten elements, in films of 1.5 nm or more, against Derry, Kern and Worth's recommended values (as arXiv:1902.07811 quotes them). On average r²SCAN's were 0.28 eV (5.9%) off, PBEsol's 0.20 eV (4.2%) and RPBE's 0.41 eV (8.7%), mostly too low, where our mark was 5%. Their changes between faces were 38 to 43% off, against a mark of 35%, though about 89% had the right sign.", "results": {"r²SCAN": {"ballistic_conductance_along": {"[011]": {"in_quanta_of_2e2_over_h_per_nm_of_width": 6.64, "per_area_of_the_cross_section_per_fOhm_m2": 0.726, "the_bulk's_per_fOhm_m2": 0.799, "over_the_bulk's": 0.909, "over_the_bare_film's": 0.926, "quanta_with_the_chemical_potential_shifted_by_eV": {"-0.2": 7.73, "-0.1": 6.96, "+0.1": 6.92, "+0.2": 7.22}, "conductivity_over_the_bulk's_if_all_states_had_one_lifetime": 0.745}, "[001]": {"in_quanta_of_2e2_over_h_per_nm_of_width": 6.8, "per_area_of_the_cross_section_per_fOhm_m2": 0.744, "the_bulk's_per_fOhm_m2": 0.793, "over_the_bulk's": 0.939, "over_the_bare_film's": 0.846, "quanta_with_the_chemical_potential_shifted_by_eV": {"-0.2": 7.59, "-0.1": 7.06, "+0.1": 6.85, "+0.2": 6.94}, "conductivity_over_the_bulk's_if_all_states_had_one_lifetime": 0.673}}, "density_of_states_at_the_chemical_potential_per_eV_and_atom_of_the_conductor": 0.398, "the_bulk's_density_of_states": 0.32, "mean_of_the_two_faces'_work_functions_eV": 5.18, "adsorption_energy_eV_per_atom": -2.2}, "PBEsol": {"lengths_scaled_by": 0.9999, "ballistic_conductance_along": {"[011]": {"in_quanta_of_2e2_over_h_per_nm_of_width": 6.76, "per_area_of_the_cross_section_per_fOhm_m2": 0.74, "the_bulk's_per_fOhm_m2": 0.804, "over_the_bulk's": 0.92, "over_the_bare_film's": 0.998, "quanta_with_the_chemical_potential_shifted_by_eV": {"-0.2": 7.54, "-0.1": 6.92, "+0.1": 7.3, "+0.2": 7.82}, "conductivity_over_the_bulk's_if_all_states_had_one_lifetime": 0.75}, "[001]": {"in_quanta_of_2e2_over_h_per_nm_of_width": 6.9, "per_area_of_the_cross_section_per_fOhm_m2": 0.755, "the_bulk's_per_fOhm_m2": 0.806, "over_the_bulk's": 0.937, "over_the_bare_film's": 0.924, "quanta_with_the_chemical_potential_shifted_by_eV": {"-0.2": 7.6, "-0.1": 7.05, "+0.1": 7.13, "+0.2": 7.32}, "conductivity_over_the_bulk's_if_all_states_had_one_lifetime": 0.676}}, "density_of_states_at_the_chemical_potential_per_eV_and_atom_of_the_conductor": 0.413, "the_bulk's_density_of_states": 0.337, "mean_of_the_two_faces'_work_functions_eV": 5.09, "adsorption_energy_eV_per_atom": -2.04}, "RPBE": {"lengths_scaled_by": 1.0134, "ballistic_conductance_along": {"[011]": {"in_quanta_of_2e2_over_h_per_nm_of_width": 7.04, "per_area_of_the_cross_section_per_fOhm_m2": 0.76, "the_bulk's_per_fOhm_m2": 0.783, "over_the_bulk's": 0.97, "over_the_bare_film's": 1.14, "quanta_with_the_chemical_potential_shifted_by_eV": {"-0.2": 7.15, "-0.1": 6.82, "+0.1": 7.79, "+0.2": 7.57}, "conductivity_over_the_bulk's_if_all_states_had_one_lifetime": 0.808}, "[001]": {"in_quanta_of_2e2_over_h_per_nm_of_width": 7.08, "per_area_of_the_cross_section_per_fOhm_m2": 0.765, "the_bulk's_per_fOhm_m2": 0.787, "over_the_bulk's": 0.971, "over_the_bare_film's": 1.03, "quanta_with_the_chemical_potential_shifted_by_eV": {"-0.2": 7.33, "-0.1": 6.92, "+0.1": 7.45, "+0.2": 7.16}, "conductivity_over_the_bulk's_if_all_states_had_one_lifetime": 0.718}}, "density_of_states_at_the_chemical_potential_per_eV_and_atom_of_the_conductor": 0.419, "the_bulk's_density_of_states": 0.354, "mean_of_the_two_faces'_work_functions_eV": 5.03, "adsorption_energy_eV_per_atom": -1.79}}, "agreement_on_the_conductance_per_area": {"[011]": {"range_across_methods_as_percent_of_their_mean": 5, "it_is": "within 3% of the bulk's in at least one method"}, "[001]": {"range_across_methods_as_percent_of_their_mean": 3, "it_is": "within 3% of the bulk's in at least one method"}}, "inside_the_film": {"about": "In r²SCAN. The shares of the conductance along [011] weigh each state by its projections on the atoms' spheres, which favour d orbitals.", "layers": 5, "spacings_of_the_top_layers_in_the_bulk_and_here_A": [[1.328, 1.267], [1.328, 1.359], [1.328, 1.317]], "the_cover": {"atoms_per_nm2": 7.1, "height_over_the_conductor's_highest_atom_A": 2.03, "bonds_within_1.25_times_its_shortest_A": {"Si": [2.09]}, "percent_of_the_conductance": 2.1}, "percent_of_the_conductance_by_layer_from_the_top": [["Si2", 12.1], ["Co", 29.1], ["Si2", 6.2], ["Co", 32.9], ["Si2", 17.6]]}, "structure_in_r²SCAN": {"repeat_A": [[3.757, 0.0, 0.0], [0.0, 3.757, 0.0]], "currents'_directions": {"[011]": [1.0, 0.0, 0.0], "[001]": [0.707, 0.707, 0.0]}, "atoms_A": [["Si", 3.837, 1.783, 7.485], ["Si", 1.968, -0.096, 7.442], ["Co", 1.962, 1.783, 8.772], ["Si", 1.953, -0.096, 10.085], ["Si", 3.846, 1.783, 10.093], ["Co", 3.836, -0.096, 11.448], ["Si", 3.472, 1.783, 12.831], ["Si", 1.922, -0.096, 12.598], ["Cl", 0.195, 1.783, 14.864]]}, "run_times": ["r²SCAN relaxation of a bulk crystal, in VASP, 4 runs (2 to 3 atoms): 14 to 49 s each on 16 vCPUs (AMD EPYC, Intel Xeon).", "r²SCAN bands of a bulk crystal, in VASP (3 atoms): 301 s on 32 vCPUs (AMD EPYC).", "PBEsol relaxation of a bulk crystal, in VASP, 4 runs (2 to 3 atoms): 5 to 26 s each on 16 vCPUs (AMD EPYC, Intel Xeon).", "PBEsol bands of a bulk crystal, in VASP (3 atoms): 138 s on 32 vCPUs (AMD EPYC).", "RPBE relaxation of a bulk crystal, in VASP, 4 runs (2 to 3 atoms): 9 to 20 s each on 16 vCPUs (AMD EPYC, Intel Xeon).", "RPBE bands of a bulk crystal, in VASP (3 atoms): 169 s on 32 vCPUs (AMD EPYC).", "PBEsol relaxation of a film, in VASP, 9 runs (8 to 9 atoms): 34 to 1,042 s each on 16 vCPUs (AMD EPYC).", "r²SCAN relaxation of a film, in VASP, 2 runs (8 to 9 atoms): 203 to 415 s each on 16 vCPUs (AMD EPYC).", "r²SCAN single point of a film, in VASP, 5 runs (8 to 9 atoms): 85 to 305 s each on 16 vCPUs (AMD EPYC, Intel Xeon).", "r²SCAN bands of a film, in VASP, 2 runs (8 to 9 atoms): 647 to 1,273 s each on 16 vCPUs (AMD EPYC).", "r²SCAN single point of a bulk crystal, in VASP, 2 runs (2 to 3 atoms): 27 to 85 s each on 16 vCPUs (AMD EPYC).", "PBEsol bands of a film, in VASP, 2 runs (8 to 9 atoms): 409 to 496 s each on 16 vCPUs (AMD EPYC).", "PBEsol single point of a bulk crystal, in VASP, 2 runs (2 to 3 atoms): 9 to 26 s each on 16 vCPUs (AMD EPYC, Intel Xeon).", "RPBE bands of a film, in VASP, 2 runs (8 to 9 atoms): 422 to 537 s each on 16 vCPUs (AMD EPYC, Intel Xeon).", "RPBE single point of a bulk crystal, in VASP, 2 runs (2 to 3 atoms): 9 to 27 s each on 16 vCPUs (AMD EPYC).", "PBEsol relaxation of a film, in VASP, which ended unfinished (9 atoms): 789 s on 16 vCPUs (AMD EPYC).", "r²SCAN relaxation of a molecule, in VASP, 2 runs (2 atoms): 20 to 36 s each on 16 vCPUs (Intel Xeon).", "r²SCAN single point of a molecule, in VASP (2 atoms): 18 s on 16 vCPUs (AMD EPYC).", "PBEsol single point of a film, in VASP (8 atoms): 62 s on 16 vCPUs (AMD EPYC).", "PBEsol relaxation of a molecule, in VASP, 2 runs (2 atoms): 10 to 11 s each on 16 vCPUs (Intel Xeon).", "PBEsol single point of a molecule, in VASP (2 atoms): 6 s on 16 vCPUs (Intel Xeon).", "RPBE single point of a film, in VASP (8 atoms): 43 s on 16 vCPUs (Intel Xeon).", "RPBE relaxation of a molecule, in VASP, 2 runs (2 atoms): 8 to 14 s each on 16 vCPUs (AMD EPYC).", "RPBE single point of a molecule, in VASP (2 atoms): 9 s on 16 vCPUs (AMD EPYC)."]}